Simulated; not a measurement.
{"formula": "NiPt", "space_group": "R-3m", "property": "phonon-limited electrical resistivity", "method": {"name": "Harmonic phonons and their coupling to each spin's electrons by linear response in PBEsol, without spin–orbit coupling, and then the Boltzmann equation with the spins held in the ground state's order, whose result our own script scales to the converged plasma energies", "program": "dft", "known_error": "It leaves out magnons and disorder of the spins, and in our tests it gave 0.24 to 0.79 times the measured resistivities of seven magnets that are ordered at 300 K, and Fe's current a polarisation of 21%, against 77% measured in a film (arXiv:2412.20531)."}, "notes": ["Ni and Pt are ordered here on sites with like surroundings, over which a real sample may mix them at random. The resistivity is the ordered model's. Scattering by disorder is left out, and can far outweigh the phonons', so the disordered alloy's may be many times higher.", "The mesh of phonons stands for a supercell 12 Å wide.", "The resistivity that is given without an axis is the inverse of the conductivity's mean over directions, any mean free path is a mean too, and each plasma energy a root mean square.", "Magnons and disorder of the spins are left out. They add to the resistivity and mix the two spins' currents, the more so the nearer the ordering temperature is, which isn't calculated here. Spin–orbit coupling, which mixes the spins, is left out too, and may matter with Pt.", "A magnet's phonons are interpolated plainly, with no correction from the mesh for the Fermi surface, which can put λ a fifth or more off.", "These numbers are for spins that are held in order, which can itself make directions differ. If the real crystal orders only below 300 K, or not at all, then at 300 K its current isn't polarised, and any disordered moments may scatter more than the phonons do.", "It's in PBEsol since we don't run r²SCAN's linear response on magnets.", "The remaining notes are on the crystal's structure and ground state.", "r²SCAN can give a metal moments that are too large, or that the real one lacks, and can choose the wrong order."], "caution": "Some of these results are doubtful; see the notes after them.", "structure": {"cell": {"a": 2.702, "c": 12.707}, "sites": [["Ni", "3a", 0, 0, 0], ["Pt", "3b", 0, 0, 0.5]], "relaxed_in": "r²SCAN", "starting_structure": "a calculated one from the Materials Project"}, "values": {"resistivity_300K_microohm_cm": 4.4, "resistivity_by_axis_300K_microohm_cm": {"a": 3.8, "c": 6.5}, "current_weighted_mean_free_path_300K_nm": 26, "currents_spin_polarisation_towards_the_majority_percent": 58, "largest_size_of_that_polarisation_along_any_direction_percent": 62, "carriers_by_spin": {"majority": {"plasma_energy_eV": 5.0, "states_at_fermi_level_per_eV_per_atom": 0.2, "electron_phonon_coupling_lambda": 0.12, "transport_electron_phonon_coupling": 0.12}, "minority": {"plasma_energy_eV": 5.1, "states_at_fermi_level_per_eV_per_atom": 1.39, "electron_phonon_coupling_lambda": 0.45, "transport_electron_phonon_coupling": 0.49}}}, "ground_state": {"method": "r²SCAN", "program": "dft", "energy_above_hull_meV_per_atom": 20, "magnetic_order": "ferromagnetic"}, "notes_on_the_results": {"notes": ["The values aren't for the structure given, but for the one to which it relaxes again in PBEsol, where its volume is 2.8% smaller. The moments within its atoms' spheres are 16% below the ground state's, and its net moment is 1.00 μB per formula unit, against the ground state's 1.14.", "The current is shared between the spins by Ziman's formula, as if only phonons scattered, and no collision flipped a spin. Its polarisation is then +58% in the mean over directions, and runs from +46% to +62% with the direction.", "Any mean free path isn't scaled to the converged plasma energies, and its convergence wasn't checked. With an eighth of the points on the mesh for the Fermi surface, the resistivity differs by up to 2%. For any spin that carries much of the current, the full mesh's density of states is within 3% of the converged one. The phonons' own mesh wasn't refined. The phonons were calculated directly at none of the wavevectors that would double the primitive cell, so an instability there could be missed.", "The remaining notes are on the crystal's structure and ground state.", "The crystal lies 20 meV per atom above another structure of this formula, one from the Materials Project in space group P4/mmm."]}, "run_times": {"this_property": ["PBEsol single point (2 atoms, 432 k-points, spin-polarised): 4 s on 4 vCPUs (AMD EPYC).", "PBEsol relaxation (2 atoms, 4,000 k-points, spin-polarised, 6 steps): 14 s on 4 vCPUs (AMD EPYC).", "PBEsol relaxation (2 atoms, 8,788 k-points, spin-polarised, 5 steps): 7 s on 16 vCPUs (AMD EPYC).", "PBEsol DFPT electron–phonon coupling with its ground state and Boltzmann resistivity (2 atoms, 1,323 k-points, 49-point q-mesh, 49,000-point fine k- and q-mesh, spin-polarised): 72 min on 16 vCPUs (Intel Xeon).", "Together these used 19 vCPU-hours."]}}